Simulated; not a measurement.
{"formula": "Y2WO6", "space_group": "P2_12_12_1", "property": "point defect", "of": {"defect": "O vacancy", "site": ["O", "4a", 0.0827, 0.8439, 0.0307]}, "method": {"name": "HSE06 supercell at one k-point, with the atoms held where r²SCAN left them after a search in PBEsol, and corrected for its size", "program": "VASP 6.6.1, with our DFT code for the band gap and the permittivities, and pydefect 0.10.1 for the correction", "known_error": "Seven anion vacancies' levels were 0.5 eV from measured ones on average."}, "notes": ["Each charge's spin was chosen at a k-point that splits degenerate levels, and in PBEsol unless another came close there, so a higher one may be the true one.", "In such a compound of W, HSE06's gap may be too wide as well as too narrow, and the levels' depths err with it.", "The remaining notes are on the crystal's structure and ground state.", "A real form can lie above another if it is made at high pressure or temperature. DFT can also misrank two forms, as r²SCAN puts rutile above anatase, and hcp Co above bcc.", "In a wide-gap oxide of Ti, V, Nb, Ta, Mo or W, the gap in r²SCAN is typically 0 to 15% below the measured edge of absorption, by our tests."], "caution": "Some of these results are doubtful; see the notes after them.", "values": {"host_band_gap_eV": 4.99, "stable_charges": [2, 0], "further_charges_may_be_stable": true, "transition_levels": [{"charges": "+2/0", "above_valence_band_eV": 3.98, "below_conduction_band_eV": 1.01}]}, "structure": {"cell": {"a": 5.22, "b": 9.049, "c": 9.905}, "sites": [["Y", "4a", 0.0196, 0.103, 0.4656], ["Y", "4a", 0.0369, 0.2195, 0.8719], ["W", "4a", 0.0392, 0.495, 0.3471], ["O", "4a", 0.0827, 0.8439, 0.0307], ["O", "4a", 0.1749, 0.9528, 0.2965], ["O", "4a", 0.1831, 0.6374, 0.8194], ["O", "4a", 0.1932, 0.6392, 0.2365], ["O", "4a", 0.2307, 0.1129, 0.0679], ["O", "4a", 0.2525, 0.4102, 0.9936]], "relaxed_in": "r²SCAN", "starting_structure": "a measured one from the Crystallography Open Database"}, "ground_state": {"method": "r²SCAN", "program": "our DFT code", "energy_above_hull_meV_per_atom": 16, "magnetic_order": "none"}, "notes_on_the_results": {"notes": ["Charges from +2 to 0 were calculated, in a supercell of 72 atoms whose images lie 10.4 Å apart. There, at one mean-value k-point, away from Γ, VASP relaxed eleven defect structures with PBEsol, and then, with r²SCAN, the best at each charge that the defect held. A relaxation stops, often at its first step in the second functional, once it is predicted to gain under 4 meV more in the first or 8 meV in the second, and that gain is counted. One that runs out of steps may have up to 50 meV left. The size correction (after Kumagai and Oba) uses a static permittivity of 16.9 to 19.6 by axis. Of three sites it is on the one that is lowest at a charge of +2, by 0.30 and 0.44 eV in PBEsol. Its other charges were started only there, and on another site its levels may differ. Of the six sites that O has, only three were calculated.", "VASP then ran HSE06 on three of the defect's structures and on the perfect cell, with the atoms held. Those are the states that were stable in r²SCAN or might become so, and the hybrid hasn't tested any other charge. The valence-band top is the perfect cell's highest level, moved by r²SCAN's step from its k-point to the true top, and the gap of 5.0 eV is HSE06's by our DFT code. These values leave out spin–orbit coupling, which narrows the ground state's gap by 0.08 eV.", "As the Fermi level rises through the gap, the defect's charge goes from +2 to 0. (+2/0) lies 3.98 eV above the valence-band top and 1.01 eV below the conduction-band bottom. It takes more than one electron at once, but there the charge +1 lies 0.09 eV higher, so near that a negative U isn't shown. No negative state was found to be stable in the gap.", "Counting from the valence-band top, the study from r²SCAN's energies, in the same gap, has (+2/+1) at 3.96 eV; (+1/0) at 3.97 eV.", "At a charge of +2, its nearest W (at first 1.93 Å away) moves about 0.15 Å outwards, and its 2 nearest Y (at first 2.24 Å away) move about 0.15 Å outwards. At a charge of 0, with two unpaired electrons and 66% of the atoms' spin on one W, its nearest W (at first 1.93 Å away) moves by under 0.05 Å on average, and its 2 nearest Y (at first 2.24 Å away) move by under 0.05 Å on average.", "No run was made at a negative charge, since the search stops where PBEsol shows no level of the defect's own for more electrons, so such a state isn't ruled out.", "The remaining notes are on the crystal's structure and ground state.", "The crystal lies 16 meV per atom above another structure of this formula, one from the Materials Project in space group P2/c."]}, "run_times": {"this_property": ["Our DFT code, r²SCAN single point (36 atoms, 24 k-points): 27 s on 4 vCPUs (AMD EPYC).", "Our DFT code, HSE06 single point with band energies (36 atoms, 12 k-points, bands at 3 k-points): 3.7 min on 16 vCPUs (AMD EPYC).", "Our DFT code, r²SCAN single point with band energies (36 atoms, 54 k-points, bands at 4 k-points): 15 s on 16 vCPUs (AMD EPYC).", "Our DFT code, r²SCAN DFPT Γ-point phonons, permittivity and Born charges with their ground state (36 atoms, 24 k-points, further k-points of its own for the field's response): 2.8 min on 16 vCPUs (AMD EPYC).", "pydefect, finite-size charge corrections, 10 runs: 2 s each on 4 vCPUs (AMD EPYC), summing to 20 s.", "Its runs, timed or not, include those on the perfect crystal, and the semilocal search for the defect's structures."]}}